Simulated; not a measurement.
{"formula": "ScHfRhGa", "space_group": "P4mm", "property": "plasma frequency and Fermi velocity", "method": {"name": "r²SCAN", "program": "The DFT code and BoltzTraP2 26.3.1", "known_error": "In our tests on 28 metals, its plasma frequencies missed the measured ones by 13% in the median and were mostly too high, most of all in the magnets Fe and FeSn, at 1.7 and 2.6 times the measured."}, "notes": ["BoltzTraP2 interpolated the bands from 256 irreducible k-points. The sums over the Fermi surface are at 300 K, without spin–orbit coupling. The plasma frequency is Drude's, unscreened. All electrons are taken to have one mean free path λ, which isn't calculated. Correlations that make electrons heavier are left out."], "structure": {"cell": {"a": 3.32, "c": 6.449}, "sites": [["Sc", "1a", 0, 0, 0], ["Hf", "1a", 0, 0, 0.4828], ["Rh", "1b", 0.5, 0.5, 0.2567], ["Ga", "1b", 0.5, 0.5, 0.741]], "relaxed_in": "r²SCAN", "starting_structure": "a calculated one from the Alexandria database"}, "values": {"plasma_frequency_eV": 4.17, "rms_fermi_velocity_1e5_m_per_s": 4.91, "resistivity_times_mean_free_path_1e-16_ohm_m2": 14.4, "lowest_plasma_frequency_eV": 4.07, "highest_plasma_frequency_eV": 4.22, "resistivity_times_mean_free_path_along_best_axis_1e-16_ohm_m2": 13.9, "resistivity_times_mean_free_path_along_worst_axis_1e-16_ohm_m2": 15.4}, "ground_state": {"method": "r²SCAN", "program": "dft", "energy_above_hull_meV_per_atom": 88, "magnetic_order": "none"}, "notes_on_the_results": {"notes": ["The plasma frequency is 4.22 eV in the ab plane and 4.07 along c, with a root mean square of 4.17. On their own k-mesh, these sums have 0.49 states per eV and atom at the Fermi level.", "The resistivity times λ is 13.9 × 10⁻¹⁶ Ω m² in the ab plane and 15.4 along c, with a harmonic mean of 14.4."]}, "run_times": {"this_property": ["r²SCAN single point with band energies, 3 runs (4 atoms, 576 k-points): from 12 s (bands at 108 k-points) to 21 s (bands at 320 k-points) on 4 vCPUs (AMD EPYC), summing to 51 s.", "BoltzTraP2, band interpolation and Boltzmann transport, 2 runs (4 atoms, 4 bands): 7 s (108 irreducible k-points) and 8 s (256 irreducible k-points) on 4 vCPUs (AMD EPYC).", "Together these used 4.4 vCPU-minutes."]}}